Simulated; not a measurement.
{"material": "amorphous Ca₀.₉Hf₀.₁O₁.₁ on monolayer WS₂", "family": "amorphous insulators on monolayer channels", "design": {"channel": "WS2", "host": "Ca", "guest": "Hf", "share": 0.1, "nitrogen": 0}, "what": "one cell of amorphous Ca₀.₉Hf₀.₁O₁.₁", "formula": "Ca47Hf5O57", "method": "Quenched from the melt with the learned potential PET-MAD, which also gave the vibrations, and relaxed with its cell in r²SCAN (our DFT code). The gap with vibrations is from one snapshot, so its difference from the gap at rest is noisy. A gap is at Γ. It passes over one filled level for every 20 anions, and up to as many empty ones that are spread over fewer than ten atoms. Our DFT code is version 0.2.0, and VASP is version 6.6.1, in our patched build r10. PET-MAD gives forces in two ways, as the gradient of its energy and by a quicker direct prediction, which needn't agree with it. This cell was quenched with the gradient, and the glasses in the method's own check against measurements with the direct forces. The optical permittivity is from r²SCAN in VASP.", "check_against_measurements": {"summary": "This method failed its check, against 20 barriers for holes by photoemission on MoS₂ and WS₂ of one or more layers. A change of insulator was 1.31 eV off (root mean square), where 0.5 was allowed and predicting no change gives 1.28. The values were 1.0 eV off, and the worst, one each of TiO₂ and ZnO, 2.5 eV. Three changes of channel on silica were 0.95 eV off, against 0.57. Six conduction edges by internal photoemission were from 0.4 eV too low to 1.4 eV too high. These figures are from before hydrogen was tethered to the anions in the melt. The channel's gap, which the barrier for electrons subtracts, is unchecked, as are the density, the permittivity and the bonds.", "properties": {}}, "caveats": ["By our own rule, a cell is partly crystallised if its cations' strongest Bragg peak is over half a perfect crystal's. Glassy ones have 0.15 to 0.4 of it, and some lie between.", "The hybrid's gaps of these glasses can miss those of real films by about 2 eV either way. Silica's is 9.9 eV against a measured 8.9 (Afanas'ev and Stesmans, 2000)."], "quench_ps": 14.4, "partly_crystallised": false, "density_g_cm3": 3.591, "optical_permittivity_zz": 3.357, "gap_ev": {"r2scan": 3.458, "hse06": 4.433, "dielectric_dependent_pbe0": 5.583, "dielectric_dependent_pbe0_with_vibrations": 5.414}, "cations": {"Ca": {"anions_around": 5.298, "median_bond_angstrom": 2.347}, "Hf": {"anions_around": 5.6, "median_bond_angstrom": 2.071}}, "largest_force_left_ev_angstrom": 0.028, "structure_from_learned_potential": {"lattice_angstrom": [[11.963, 0.0, 0.0], [0.0, 11.963, 0.0], [0.0, 0.0, 11.963]], "sites_fractional": [["Ca", 0.0209, 0.1728, 0.4327], ["O", 0.8423, 0.2189, 0.0179], ["O", 0.5437, 0.779, 0.6243], ["Ca", 0.1153, 0.6678, 0.2796], ["Ca", 0.8639, 0.9037, 0.2548], ["Ca", 0.4266, 0.2268, 0.0094], ["O", 0.7107, 0.5314, 0.576], ["Ca", 0.3191, 0.4763, 0.3791], ["Ca", 0.5409, 0.9186, 0.2031], ["O", 0.0102, 0.5805, 0.5655], ["Ca", 0.6893, 0.105, 0.3608], ["O", 0.7248, 0.6451, 0.3247], ["Ca", 0.944, 0.3541, 0.9315], ["Ca", 0.5585, 0.8991, 0.9234], ["Ca", 0.2217, 0.5539, 0.6003], ["Ca", 0.0321, 0.4333, 0.4354], ["Ca", 0.3031, 0.9997, 0.9625], ["Ca", 0.8477, 0.6324, 0.4833], ["Ca", 0.3648, 0.5415, 0.8445], ["O", 0.5572, 0.5296, 0.8082], ["Hf", 0.3282, 0.0494, 0.7066], ["O", 0.8889, 0.7415, 0.1328], ["O", 0.4958, 0.1176, 0.3544], ["Ca", 0.0325, 0.1198, 0.9981], ["O", 0.0114, 0.2873, 0.2878], ["O", 0.8365, 0.01, 0.6777], ["Ca", 0.8236, 0.1329, 0.817], ["O", 0.4508, 0.9397, 0.7638], ["O", 0.2099, 0.5029, 0.2023], ["O", 0.9827, 0.0079, 0.1489], ["O", 0.5993, 0.2849, 0.9853], ["O", 0.2018, 0.3767, 0.4964], ["Hf", 0.3498, 0.4594, 0.1214], ["O", 0.4817, 0.0429, 0.0512], ["Ca", 0.6531, 0.7708, 0.4637], ["O", 0.5336, 0.787, 0.0776], ["Ca", 0.5509, 0.1679, 0.7743], ["O", 0.9588, 0.559, 0.302], ["O", 0.0905, 0.3112, 0.0393], ["Ca", 0.1844, 0.9853, 0.4776], ["O", 0.7153, 0.0082, 0.2014], ["Ca", 0.6726, 0.3993, 0.8576], ["O", 0.7042, 0.7564, 0.8706], ["Ca", 0.4905, 0.9866, 0.4873], ["Ca", 0.3459, 0.7674, 0.068], ["Ca", 0.7227, 0.3701, 0.1048], ["O", 0.516, 0.7963, 0.35], ["Ca", 0.368, 0.0899, 0.2241], ["O", 0.0282, 0.2196, 0.8147], ["Ca", 0.8152, 0.3849, 0.6377], ["O", 0.3988, 0.5937, 0.0382], ["O", 0.144, 0.8395, 0.3548], ["Ca", 0.1607, 0.9552, 0.2026], ["O", 0.2196, 0.1053, 0.0804], ["O", 0.9602, 0.3054, 0.5505], ["Ca", 0.3325, 0.7919, 0.3816], ["O", 0.4531, 0.3753, 0.4678], ["Hf", 0.8596, 0.9382, 0.5242], ["O", 0.3643, 0.7454, 0.8538], ["O", 0.4513, 0.1247, 0.6129], ["O", 0.6786, 0.9617, 0.4968], ["O", 0.8524, 0.4834, 0.8172], ["Ca", 0.048, 0.0426, 0.7277], ["O", 0.7061, 0.2628, 0.2499], ["O", 0.9557, 0.985, 0.8862], ["O", 0.6896, 0.5714, 0.0973], ["Ca", 0.6707, 0.1134, 0.0447], ["O", 0.8858, 0.4858, 0.0798], ["Ca", 0.9903, 0.8593, 0.0193], ["Ca", 0.0133, 0.5717, 0.7517], ["Ca", 0.1125, 0.3026, 0.6549], ["Ca", 0.167, 0.7919, 0.8436], ["O", 0.2024, 0.13, 0.6127], ["O", 0.2054, 0.7326, 0.67], ["Ca", 0.6478, 0.9317, 0.685], ["Ca", 0.1786, 0.2411, 0.2003], ["O", 0.3936, 0.6039, 0.6517], ["Ca", 0.5712, 0.6435, 0.9667], ["O", 0.8852, 0.8068, 0.4193], ["Ca", 0.8771, 0.1676, 0.2061], ["O", 0.3682, 0.2917, 0.1857], ["O", 0.877, 0.0557, 0.3956], ["O", 0.2085, 0.9687, 0.798], ["Ca", 0.5267, 0.3163, 0.3057], ["Ca", 0.0344, 0.431, 0.1687], ["O", 0.2099, 0.1154, 0.3457], ["Ca", 0.839, 0.6292, 0.949], ["O", 0.6644, 0.0388, 0.8571], ["O", 0.3443, 0.8993, 0.2188], ["Ca", 0.671, 0.6596, 0.7107], ["O", 0.3542, 0.1571, 0.837], ["O", 0.7906, 0.7898, 0.6223], ["Hf", 0.8284, 0.6074, 0.2017], ["O", 0.7016, 0.2716, 0.733], ["Ca", 0.0816, 0.7603, 0.5235], ["O", 0.9826, 0.7224, 0.8658], ["Hf", 0.3823, 0.7734, 0.6858], ["O", 0.1771, 0.8444, 0.0327], ["Ca", 0.3367, 0.2283, 0.4903], ["Ca", 0.8582, 0.8516, 0.7922], ["Ca", 0.5606, 0.6497, 0.2265], ["O", 0.3335, 0.9045, 0.5632], ["O", 0.461, 0.4925, 0.2442], ["O", 0.3419, 0.3894, 0.9674], ["Ca", 0.5295, 0.4794, 0.6001], ["O", 0.2295, 0.6332, 0.4208], ["O", 0.0265, 0.941, 0.5667], ["O", 0.1687, 0.4543, 0.7671], ["Ca", 0.2023, 0.3015, 0.8893]]}, "structure_after_r2scan": {"lattice_angstrom": [[12.009, -0.024, 0.029], [-0.024, 11.89, -0.103], [0.029, -0.103, 11.945]], "sites_fractional": [["Ca", 0.0211, 0.1731, 0.4307], ["O", 0.8426, 0.2191, 0.0181], ["O", 0.5421, 0.78, 0.624], ["Ca", 0.1171, 0.6672, 0.2788], ["Ca", 0.8621, 0.9043, 0.2532], ["Ca", 0.4264, 0.2267, 0.0097], ["O", 0.7102, 0.5313, 0.5749], ["Ca", 0.3202, 0.4749, 0.3816], ["Ca", 0.5413, 0.9204, 0.2042], ["O", 0.0094, 0.5823, 0.5653], ["Ca", 0.6884, 0.1066, 0.3621], ["O", 0.7227, 0.6423, 0.3227], ["Ca", 0.9452, 0.354, 0.9309], ["Ca", 0.5598, 0.9, 0.9239], ["Ca", 0.2212, 0.5534, 0.6022], ["Ca", 0.0348, 0.4347, 0.4352], ["Ca", 0.3042, 0.9979, 0.9607], ["Ca", 0.8473, 0.6321, 0.4813], ["Ca", 0.3644, 0.5414, 0.8462], ["O", 0.5563, 0.5282, 0.806], ["Hf", 0.3296, 0.0493, 0.7076], ["O", 0.8873, 0.7417, 0.1311], ["O", 0.4956, 0.1156, 0.354], ["Ca", 0.0333, 0.1198, 0.9981], ["O", 0.011, 0.2873, 0.2873], ["O", 0.8357, 0.0105, 0.6779], ["Ca", 0.8236, 0.1335, 0.8186], ["O", 0.4461, 0.9366, 0.7687], ["O", 0.21, 0.4987, 0.2058], ["O", 0.9834, 0.0089, 0.1492], ["O", 0.5994, 0.284, 0.9814], ["O", 0.2026, 0.376, 0.4973], ["Hf", 0.3505, 0.4591, 0.1241], ["O", 0.4822, 0.0434, 0.0525], ["Ca", 0.6523, 0.7691, 0.4625], ["O", 0.5349, 0.7887, 0.0764], ["Ca", 0.5528, 0.1716, 0.7786], ["O", 0.958, 0.5609, 0.3021], ["O", 0.0907, 0.3106, 0.0388], ["Ca", 0.1851, 0.9863, 0.4774], ["O", 0.716, 0.0096, 0.2008], ["Ca", 0.6743, 0.4022, 0.8577], ["O", 0.7048, 0.7558, 0.8706], ["Ca", 0.4912, 0.9829, 0.4847], ["Ca", 0.3468, 0.7688, 0.0661], ["Ca", 0.724, 0.3685, 0.103], ["O", 0.5159, 0.7981, 0.35], ["Ca", 0.3676, 0.0898, 0.2231], ["O", 0.0289, 0.219, 0.8142], ["Ca", 0.8146, 0.385, 0.6361], ["O", 0.4017, 0.5943, 0.0438], ["O", 0.1451, 0.8393, 0.3547], ["Ca", 0.1607, 0.9551, 0.2026], ["O", 0.221, 0.105, 0.0806], ["O", 0.962, 0.3083, 0.55], ["Ca", 0.3325, 0.7907, 0.3806], ["O", 0.4526, 0.3734, 0.4696], ["Hf", 0.8584, 0.9394, 0.5224], ["O", 0.3613, 0.7434, 0.8563], ["O", 0.455, 0.1215, 0.6158], ["O", 0.6785, 0.9621, 0.4949], ["O", 0.8534, 0.4825, 0.8169], ["Ca", 0.0489, 0.0421, 0.7278], ["O", 0.7038, 0.2617, 0.2473], ["O", 0.9565, 0.9843, 0.8857], ["O", 0.6905, 0.5706, 0.0932], ["Ca", 0.67, 0.1148, 0.0462], ["O", 0.8866, 0.4854, 0.0794], ["Ca", 0.9897, 0.8592, 0.0193], ["Ca", 0.0122, 0.5713, 0.7514], ["Ca", 0.1127, 0.3019, 0.6546], ["Ca", 0.1653, 0.7927, 0.8446], ["O", 0.2059, 0.1306, 0.6142], ["O", 0.2048, 0.7331, 0.6711], ["Ca", 0.6474, 0.935, 0.6829], ["Ca", 0.1794, 0.2421, 0.2011], ["O", 0.3923, 0.6028, 0.6526], ["Ca", 0.5721, 0.6435, 0.9659], ["O", 0.8814, 0.8073, 0.4157], ["Ca", 0.8759, 0.1666, 0.2062], ["O", 0.3693, 0.2915, 0.1872], ["O", 0.875, 0.0579, 0.3954], ["O", 0.2077, 0.9698, 0.7983], ["Ca", 0.5271, 0.3166, 0.3062], ["Ca", 0.0332, 0.43, 0.1691], ["O", 0.2099, 0.1161, 0.3452], ["Ca", 0.8381, 0.6307, 0.9498], ["O", 0.6644, 0.0397, 0.8577], ["O", 0.3442, 0.8987, 0.2188], ["Ca", 0.6693, 0.6621, 0.7085], ["O", 0.3549, 0.1588, 0.8386], ["O", 0.7882, 0.7905, 0.6202], ["Hf", 0.8289, 0.607, 0.2007], ["O", 0.7039, 0.2715, 0.7334], ["Ca", 0.0841, 0.7598, 0.5242], ["O", 0.9814, 0.7232, 0.8653], ["Hf", 0.3808, 0.7737, 0.6872], ["O", 0.1764, 0.8444, 0.0331], ["Ca", 0.3386, 0.2256, 0.4909], ["Ca", 0.8572, 0.8517, 0.7912], ["Ca", 0.5605, 0.6492, 0.2232], ["O", 0.3332, 0.9032, 0.5625], ["O", 0.4612, 0.4925, 0.2474], ["O", 0.3416, 0.3894, 0.9688], ["Ca", 0.5291, 0.4785, 0.6022], ["O", 0.2277, 0.6319, 0.4225], ["O", 0.0253, 0.9427, 0.5635], ["O", 0.1684, 0.4548, 0.7682], ["Ca", 0.2029, 0.3005, 0.8891]]}, "run_times": ["r²SCAN and HSE06 on the channel in our DFT code, 2 runs (3 to 12 atoms): 22 to 28 s each on 16 vCPUs (AMD EPYC, Intel Xeon).", "melt and quench of the film with PET-MAD, 16 runs (134 atoms): 1,452 to 2,256 s each on 4 vCPUs (AMD EPYC, Intel Xeon).", "relaxation of the sheet on the film with PET-MAD and D3, 16 runs (170 atoms): 357 to 1,421 s each on 4 vCPUs (AMD EPYC, Intel Xeon).", "r²SCAN+rVV10 relaxation of the stack in our DFT code, 16 runs (170 atoms): 91 to 228 s each on 16 vCPUs (AMD EPYC, Intel Xeon).", "melt, quench and vibrations of the glass with PET-MAD, on its energy's gradient, 6 runs (109 atoms): 3,673 to 3,803 s each on 4 vCPUs (AMD EPYC).", "r²SCAN relaxation of the glass in our DFT code, 6 runs (109 atoms): 80 to 2,000 s each on 16 vCPUs (AMD EPYC, Intel Xeon).", "levels of the glass in our DFT code, once with HSE06 and twice with dielectric-dependent PBE0, 6 runs (109 atoms): 350 to 1,003 s each on 16 vCPUs (AMD EPYC, Intel Xeon)."]}